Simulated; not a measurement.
{"film": "amorphous In–Ga–Zn oxide (In:Ga:Zn = 3:1:2)", "defect": "two added H, from a split H₂", "method": "Plane-wave PAW DFT in VASP 6.6.1, with the potentials In_d, Ga_d_GW, Zn, O and H, at 450 eV, in a periodic amorphous cell of about 72 metal atoms, made self-consistent at the one k-point (¼, ¼, ¼). Each run begins with a rough one in PBEsol, which in a charged cell gives a BRMIX warning, as it starts from neutral atoms. Every run is a single point at a structure that r²SCAN relaxed in our DFT code, in a cell that a learned potential had quenched. A defect's structure is a minimum from a search about one site. It needn't be the lowest there, nor its charge the stable one. The cell has one defect for about 100 O, and a uniform background cancels any charge. Its O are matched to the perfect film's by the least movement, which also names any vacant site, and a distance from the defect is from the nearest of that site and its H. r²SCAN and LAK are meta-GGAs, and HSE06 is a screened hybrid. A quadrupole coupling, as NMR sees it, is C_Q = eQV_zz/h, where V_zz is the largest principal value in size of the electric field gradient at the nucleus, with the atoms at rest and no spin. η is that tensor's asymmetry, from 0 to 1, and near 1 the sign of C_Q means little. Q is 2.85783 for ²H, −25.58 for ¹⁷O, 772 for ¹¹⁵In, 107 for ⁷¹Ga and 122 for ⁶⁷Zn, in mb (Pyykkö, Mol. Phys. 116, 1328, 2018), the last good to 8%. The cores are frozen, so their polarisation is left out. The atoms described are any H, any hydroxyl's O, the nearest metal to any H on metal and, where electrons are trapped, the nearby metal or pair of metals whose spheres gain most s electrons in r²SCAN. Beside an H, those must also match the metals that hold the electrons in our DFT code. If that leaves no O or no metal, the most changed one is added, which is that within 4 Å whose 1s level the defect moves most, up or down. In, Ga and Zn count as bonded to O within 2.65, 2.35 and 2.5 Å, and to H within 2.45, 2.2 and 2.25, and H to O within 1.3.", "film's_making": "The film is modelled by 7 cubic, periodic and stoichiometric cells of 168 atoms, with no surface and no hydrogen of their own. A learned potential cooled each from a melt, at 10 K/ps from 1,900 to 700 K, at no pressure. 1 more of this film's cells was dropped for beginning to crystallise. r²SCAN relaxed the cells to zero pressure, though a cube keeps a shear stress of about 1 GPa, and aged them: it put a vacancy (neutral, and +2) or a proton at each O, or a hydride beside each metal atom, relaxed, undid that and relaxed again, and kept any form that was over 0.04 eV lower with no O–O or metal–metal bond. A wider search can still find lower ones. A sputtered or ALD film isn't made so, and its structure may differ.", "known_errors": "Against PySCF's r²SCAN with all electrons in 11 small molecules, the gradients at In, Ga and Zn were on average 10 to 12% too small with the usual potentials, and 2 to 4% with semicore ones, which free the next s and p shells. With either they were about 4% too small at O, and 3% too large at H. In four cells of amorphous InGaZnO₄, semicore potentials raised In's by 10%, Ga's by 9% and Zn's by 4%. No value here is corrected for that. In five defects' cells with the usual potentials, a cutoff of 600 eV or four k-points moved an element's in r²SCAN by under 1% on average. No larger cell was tried, and no second code has repeated a film.", "lab_check": "Against seven measured couplings of Zn, Ga and O in crystalline oxides and hydroxides, r²SCAN's median miss was 20%, which misses our bar of 15%, LAK's 20% and HSE06's 18%. r²SCAN's were 20 to 26% too small at three Ga, 43% at the one Zn, and up to 17% too large at three O. With semicore potentials, which we tried afterwards, its median miss was 18%. We found none at In or H, or in a film.", "series": "Quadrupole couplings: split H₂ molecules in amorphous In–Ga–Zn oxide (In:Ga:Zn = 3:1:2)", "cell": {"name": "cell 7, site 144", "atoms_with_no_defect": "In36 Ga12 Zn24 O96", "side_Å": 12.89, "film's_density_g/cm³": 6.19}, "charge": "0", "hydrogen_is": "one H on metal and a hydroxyl", "atoms_within_4_Å_of_the_defect_or_described_below,_by_their_numbers_in_this_cell,_xyz_in_Å": "H 168: 0.00 0.00 0.00; H 169: -0.26 0.07 -1.86; O 117: 0.06 0.04 0.98; Zn 64: -1.88 -0.04 -2.10; Zn 68: 0.98 0.53 -3.23; Ga 39: -1.02 1.53 1.46; Zn 65: 2.12 0.80 1.01; O 122: 2.57 -0.31 -0.49; O 83: -1.36 2.27 -0.15; In 31: -0.63 -2.12 1.59; O 139: -1.95 -0.66 -3.94; O 156: 1.24 2.37 -2.55; Zn 67: 0.17 2.95 -1.07; O 129: -1.15 -2.79 -0.39; O 111: 1.54 2.66 0.45; O 152: 1.10 -1.02 -4.45; O 102: 1.35 -2.62 1.11; Ga 46: 2.46 -2.13 -0.31; O 91: -3.30 1.33 -2.05; O 150: -2.72 -1.50 1.38; O 108: 0.08 1.54 -4.91; O 76: -3.38 -1.29 -1.65; O 144: 1.70 -2.98 -1.74; O 164: -2.22 0.99 2.74; Ga 45: -0.01 -3.66 -1.54; Ga 36: -2.94 -2.33 -0.26; In 11: -0.66 -2.22 -4.84; O 147: -0.16 2.76 2.60; O 107: 3.13 0.65 -3.58; In 32: -1.95 1.07 -5.24; O 154: 2.54 1.05 2.90", "about_this_form": ["The film doesn't go back once this defect is undone, so its changes include a lasting rearrangement."], "nuclei": [{"nucleus": "²H of atom 168", "is": "a hydroxyl's H", "neighbours_(and_how_many_O_each_metal_has)": "nearest O at 0.979 and 2.63 Å; its O has Ga at 1.90 Å (4 O), Zn at 2.20 Å (4 O), In at 2.34 Å (6 O); H at 1.88 Å", "C_Q_MHz": {"r²SCAN": 0.26, "LAK": 0.259, "HSE06": 0.261}, "η": {"r²SCAN": 0.03, "LAK": 0.03, "HSE06": 0.03}}, {"nucleus": "²H of atom 169", "is": "an H on metal", "neighbours_(and_how_many_O_each_metal_has)": "Zn at 1.64 Å (3 O), Zn at 1.90 Å (4 O); nearest O at 2.78 and 2.83 Å; H at 1.88 Å", "C_Q_MHz": {"r²SCAN": 0.05, "LAK": 0.052, "HSE06": 0.052}, "η": {"r²SCAN": 0.48, "LAK": 0.47, "HSE06": 0.48}}, {"nucleus": "¹⁷O of atom 117", "is": "a hydroxyl's O", "neighbours_(and_how_many_O_each_metal_has)": "Ga at 1.90 Å (4 O), Zn at 2.20 Å (4 O), In at 2.34 Å (6 O); H at 0.979 Å", "from_the_defect_Å": 0.98, "in_the_perfect_film": "Ga at 1.80 Å (4 O), Zn at 1.94 Å (4 O), In at 2.12 Å (6 O)", "moved_from_there_Å": 0.21, "in_the_perfect_film_in_r²SCAN": {"C_Q_MHz": 5.03, "η": 0.28}, "C_Q_MHz": {"r²SCAN": -5.77, "LAK": -6.06, "HSE06": -5.76}, "η": {"r²SCAN": 0.33, "LAK": 0.3, "HSE06": 0.35}}, {"nucleus": "⁶⁷Zn of atom 64", "is": "the nearest metal to an H on metal", "neighbours": "O at 1.95, 1.97 and 2.00 Å; H at 1.64 Å; nearest metal Zn at 3.12 Å", "from_the_defect_Å": 1.64, "in_the_perfect_film": "O at 1.89, 1.93, 2.05 and 2.17 Å; nearest metal Ga at 3.12 Å", "moved_from_there_Å": 0.45, "in_the_perfect_film_in_r²SCAN": {"C_Q_MHz": -24.8, "η": 0.7}, "C_Q_MHz": {"r²SCAN": 18.8, "LAK": 19.1, "HSE06": 19.3}, "η": {"r²SCAN": 0.83, "LAK": 0.84, "HSE06": 0.9}}], "other_atoms_within_4_Å": {"columns": "the atom (and its neighbours), its distance from the defect in Å, C_Q in MHz in the perfect film in r²SCAN, the same here in r²SCAN, LAK and HSE06, and η here in r²SCAN", "rows": ["Zn 68 (4 O and 1 H, was 4 O) 1.90 -29.1 -28.5 -29.1 -29.4 0.29", "Ga 39 (4 O) 2.35 22.5 -22.4 -22.5 -23.6 0.35", "Zn 65 (4 O) 2.48 14.6 -25.4 -25.8 -26.4 0.95", "O 122 (InGaZn) 2.63 5.05 4.62 4.31 4.81 0.29", "O 83 (InGaZn, was InGaZn2) 2.65 2.67 5.21 4.91 5.37 0.64", "In 31 (6 O) 2.72 -66 228 228 242 0.47", "O 139 (In3Zn, was In2Zn2) 2.78 -2.36 1.64 1.63 1.70 0.97", "O 156 (In2Zn2) 2.83 1.42 -1.14 -1.10 -1.19 0.91", "Zn 67 (4 O) 3.01 -14.4 -24.4 -24.7 -25.4 0.69", "O 129 (InGa2) 3.04 4.95 4.98 4.59 5.19 0.74", "O 111 (In2Zn2) 3.10 -1.52 -1.99 -1.94 -2.04 0.75", "O 152 (In3Zn) 3.13 -2.30 -2.19 -2.01 -2.35 0.75", "O 102 (In2Ga) 3.15 3.31 3.80 3.46 4.06 0.23", "Ga 46 (4 O) 3.27 18.8 16.9 16.9 17.5 0.58", "O 91 (In3Zn) 3.29 0.38 -1.40 -1.35 -1.38 0.63", "O 150 (In2Ga) 3.40 4.81 5.00 4.62 5.27 0.18", "O 108 (In3Zn) 3.41 3.03 2.38 2.13 2.61 0.32", "O 76 (In2GaZn) 3.41 -3.08 3.22 3.03 3.36 0.84", "O 144 (InGa2) 3.63 5.41 5.62 5.25 5.84 0.35", "O 164 (In3Ga, was In2Ga) 3.66 3.57 -2.58 -2.49 2.73 0.96", "Ga 45 (4 O) 3.75 11.4 11.5 11.4 11.9 0.43", "Ga 36 (4 O) 3.76 -12.6 -15.2 -15.2 -15.9 0.89", "In 11 (6 O) 3.78 209 -125 -123 -133 0.74", "O 147 (In3Ga) 3.79 3.29 -3.07 -2.95 -3.16 0.94", "O 107 (In3Zn, was In4) 3.84 1.61 2.39 2.18 2.59 0.09", "In 32 (6 O) 3.91 -282 177 177 186 0.71", "O 154 (In2Zn2) 4.00 1.58 2.09 1.99 2.22 0.17"]}, "run_times": ["r²SCAN ground state, with core levels and field gradients, in VASP, 2 runs (168 to 170 atoms): 721 to 880 s each on 16 vCPUs (AMD EPYC).", "LAK ground state, with core levels and field gradients, in VASP (170 atoms): 894 s on 16 vCPUs (AMD EPYC).", "HSE06 ground state, with core levels and field gradients, in VASP (170 atoms): 2,865 s on 16 vCPUs (AMD EPYC)."]}